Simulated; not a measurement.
{"formula": "SrCa2WN4", "space_group": "Pbca", "property": "phonon spectrum", "method": {"name": "harmonic phonons by finite displacements in r²SCAN", "program": "The DFT code for the forces and phonopy 4.13 for the interpolation, with our own scripts for the force constants and sums", "known_error": "In our tests of r²SCAN on insulators without moments, the highest optical frequency at Γ, without any longitudinal shift, was typically 1.3% from the measured one (91 crystals) and the entropy at 298 K 1.2% (62), with nine in ten within about 6 and 4%, but one soft polar mode was 30% too low."}, "notes": ["The force constants are from frozen waves at 8 distinct wavevectors, on a superlattice that is at least 18 Å across.", "The LO–TO splitting is from Born charges and ε∞ found by perturbation theory with r²SCAN.", "The sums over the modes are given whether or not the crystal survives to each temperature, and leave out anharmonicity and thermal expansion.", "An instability between the calculated wavevectors could be missed, as could a weak one to a uniform strain.", "The Debye temperature is that of a Debye spectrum with the same mean frequency, and can lie far from the usual one, which rests on the sound waves.", "The dispersion's lines are in the reciprocal axes of the conventional cell, and run from Γ up to the wave that doubles the primitive cell. A point with * is interpolated, which is least sure for the lowest branches, and can make a real mode imaginary. At ζ = 0 the longitudinal modes have their shift for that direction. Only the lowest and the highest modes are listed, and … stands for the rest.", "Wavevectors q are in the reciprocal axes of the conventional cell.", "The values leave out spin–orbit coupling.", "The remaining notes are on the crystal's structure and ground state.", "The gap in r²SCAN is typically 20 to 30% too narrow, by our tests."], "values": {"has_imaginary_modes": false, "highest_frequency_cm-1": 928, "optical_frequencies_at_gamma_cm-1": [51, 55, 69, 70, 71, 73, 75, 75, 76, 79, 84, 85, 85, 86, 90, 90, 92, 98, 103, 103, 104, 105, 106, 106, 112, 113, 115, 120, 121, 121, 122, 124, 125, 128, 129, 133, 137, 139, 144, 145, 145, 147, 147, 150, 151, 156, 159, 159, 161, 162, 163, 165, 166, 170, 171, 172, 174, 182, 184, 186, 187, 187, 189, 191, 191, 193, 199, 199, 200, 203, 205, 205, 208, 212, 214, 216, 220, 224, 224, 225, 227, 227, 230, 234, 234, 235, 238, 238, 238, 240, 241, 241, 243, 246, 248, 250, 252, 253, 254, 257, 260, 260, 266, 270, 274, 275, 276, 278, 279, 279, 280, 290, 297, 297, 300, 301, 309, 343, 347, 352, 357, 358, 360, 361, 367, 370, 370, 371, 373, 378, 378, 379, 380, 381, 385, 388, 391, 392, 392, 394, 397, 399, 399, 404, 406, 411, 413, 418, 432, 433, 436, 436, 437, 439, 441, 444, 446, 738, 739, 741, 750, 750, 750, 755, 756, 756, 760, 767, 771, 776, 776, 781, 782, 784, 789, 797, 819, 823, 824, 832, 835, 920, 922, 922, 922, 924, 924, 927, 927], "frequencies_at_zone_boundary_cm-1": {"q = (0, 1/2, 0)": [35, 35, 35, 35, 63, 63, 70, 70, 74, 74, 75, 75, 82, 82, 86, 86, 91, 91, 93, 93, 96, 96, 99, 99, 101, 101, 110, 110, 112, 112, 114, 114, 125, 125, 126, 126, 134, 134, 136, 136, 142, 142, 143, 143, 145, 145, 151, 151, 153, 153, 160, 160, 167, 167, 168, 168, 172, 172, 174, 174, 182, 182, 182, 182, 190, 190, 191, 191, 200, 200, 206, 206, 207, 207, 213, 213, 216, 216, 216, 216, 219, 219, 222, 222, 230, 230, 236, 236, 236, 236, 239, 239, 244, 244, 244, 244, 246, 246, 253, 253, 257, 257, 257, 257, 268, 268, 269, 269, 270, 270, 278, 278, 282, 282, 291, 291, 299, 299, 311, 311, 350, 350, 350, 350, 360, 360, 363, 363, 368, 368, 374, 374, 374, 374, 380, 380, 385, 385, 388, 388, 391, 391, 402, 402, 402, 402, 412, 412, 422, 422, 423, 423, 432, 432, 432, 432, 437, 437, 445, 445, 742, 742, 747, 747, 751, 751, 754, 754, 760, 760, 772, 772, 778, 778, 788, 788, 797, 797, 816, 816, 826, 826, 842, 842, 921, 921, 923, 923, 925, 925, 925, 925], "q = (0, 0, 1/2)": [43, 43, 44, 44, 58, 58, 62, 62, 74, 74, 77, 77, 82, 82, 87, 87, 88, 88, 91, 91, 96, 96, 99, 99, 108, 108, 110, 110, 112, 112, 118, 118, 125, 125, 128, 128, 134, 134, 137, 137, 138, 138, 142, 142, 145, 145, 148, 148, 160, 160, 163, 163, 163, 163, 166, 166, 171, 171, 180, 180, 180, 180, 185, 185, 189, 189, 193, 193, 197, 197, 200, 200, 208, 208, 211, 211, 214, 214, 216, 216, 220, 220, 221, 221, 228, 228, 233, 233, 236, 236, 239, 239, 245, 245, 245, 245, 248, 248, 251, 251, 262, 262, 263, 263, 266, 266, 268, 268, 272, 272, 276, 276, 278, 278, 288, 288, 303, 303, 305, 305, 348, 348, 355, 355, 356, 356, 369, 369, 370, 370, 375, 375, 381, 381, 382, 382, 387, 387, 390, 390, 394, 394, 394, 394, 401, 401, 402, 402, 415, 415, 432, 432, 434, 434, 439, 439, 439, 439, 440, 440, 739, 739, 741, 741, 753, 753, 757, 757, 762, 762, 766, 766, 772, 772, 786, 786, 800, 800, 811, 811, 832, 832, 848, 848, 921, 921, 923, 923, 924, 924, 925, 925], "q = (1/2, 0, 0)": [45, 45, 50, 50, 67, 67, 74, 74, 78, 78, 79, 79, 85, 85, 86, 86, 89, 89, 92, 92, 98, 98, 100, 100, 110, 110, 111, 111, 111, 111, 114, 114, 116, 116, 126, 126, 134, 134, 139, 139, 140, 140, 146, 146, 147, 147, 152, 152, 154, 154, 165, 165, 168, 168, 168, 168, 174, 174, 175, 175, 181, 181, 185, 185, 186, 186, 189, 189, 192, 192, 201, 201, 205, 205, 208, 208, 209, 209, 212, 212, 218, 218, 223, 223, 231, 231, 231, 231, 238, 238, 240, 240, 246, 246, 249, 249, 250, 250, 252, 252, 255, 255, 257, 257, 263, 263, 272, 272, 275, 275, 279, 279, 289, 289, 292, 292, 297, 297, 297, 297, 345, 345, 347, 347, 363, 363, 364, 364, 367, 367, 379, 379, 379, 379, 384, 384, 387, 387, 389, 389, 392, 392, 399, 399, 403, 403, 411, 411, 417, 417, 420, 420, 435, 435, 440, 440, 442, 442, 448, 448, 741, 741, 741, 741, 754, 754, 757, 757, 762, 762, 763, 763, 779, 779, 781, 781, 802, 802, 809, 809, 830, 830, 840, 840, 921, 921, 921, 921, 924, 924, 928, 928], "q = (0, 1/2, 1/2)": [52, 52, 52, 52, 59, 59, 59, 59, 73, 73, 73, 73, 86, 86, 86, 86, 92, 92, 92, 92, 99, 99, 99, 99, 104, 104, 104, 104, 120, 120, 120, 120, 123, 123, 123, 123, 128, 128, 128, 128, 141, 141, 141, 141, 146, 146, 146, 146, 160, 160, 160, 160, 165, 165, 165, 165, 170, 170, 170, 170, 183, 183, 183, 183, 196, 196, 196, 196, 200, 200, 200, 200, 212, 212, 212, 212, 215, 215, 215, 215, 220, 220, 220, 220, 229, 229, 229, 229, 240, 240, 240, 240, 247, 247, 247, 247, 252, 252, 252, 252, 258, 258, 258, 258, 267, 267, 267, 267, 272, 272, 272, 272, 286, 286, 286, 286, 304, 304, 304, 304, 358, 358, 358, 358, 359, 359, 359, 359, 367, 367, 367, 367, 380, 380, 380, 380, 392, 392, 392, 392, 396, 396, 396, 396, 400, 400, 400, 400, 424, 424, 424, 424, 434, 434, 434, 434, 440, 440, 440, 440, 743, 743, 743, 743, 749, 749, 749, 749, 768, 768, 768, 768, 783, 783, 783, 783, 804, 804, 804, 804, 838, 838, 838, 838, 923, 923, 923, 923, 924, 924, 924, 924], "q = (1/2, 1/2, 0)": [56, 56, 56, 56, 64, 64, 64, 64, 79, 79, 79, 79, 86, 86, 86, 86, 88, 88, 88, 88, 104, 104, 104, 104, 107, 107, 107, 107, 111, 111, 111, 111, 120, 120, 120, 120, 137, 137, 137, 137, 140, 140, 140, 140, 150, 150, 150, 150, 156, 156, 156, 156, 170, 170, 170, 170, 176, 176, 176, 176, 181, 181, 181, 181, 189, 189, 189, 189, 200, 200, 200, 200, 206, 206, 206, 206, 211, 211, 211, 211, 218, 218, 218, 218, 228, 228, 228, 228, 241, 241, 241, 241, 246, 246, 246, 246, 251, 251, 251, 251, 263, 263, 263, 263, 268, 268, 268, 268, 275, 275, 275, 275, 285, 285, 285, 285, 301, 301, 301, 301, 350, 350, 350, 350, 362, 362, 362, 362, 370, 370, 370, 370, 379, 379, 379, 379, 391, 391, 391, 391, 399, 399, 399, 399, 403, 403, 403, 403, 422, 422, 422, 422, 430, 430, 430, 430, 445, 445, 445, 445, 742, 742, 742, 742, 755, 755, 755, 755, 768, 768, 768, 768, 781, 781, 781, 781, 801, 801, 801, 801, 834, 834, 834, 834, 921, 921, 921, 921, 926, 926, 926, 926], "q = (1/2, 0, 1/2)": [60, 60, 60, 60, 67, 67, 67, 67, 70, 70, 70, 70, 83, 83, 83, 83, 92, 92, 92, 92, 97, 97, 97, 97, 108, 108, 108, 108, 116, 116, 116, 116, 129, 129, 129, 129, 133, 133, 133, 133, 141, 141, 141, 141, 148, 148, 148, 148, 160, 160, 160, 160, 168, 168, 168, 168, 174, 174, 174, 174, 183, 183, 183, 183, 191, 191, 191, 191, 195, 195, 195, 195, 205, 205, 205, 205, 211, 211, 211, 211, 223, 223, 223, 223, 231, 231, 231, 231, 238, 238, 238, 238, 246, 246, 246, 246, 252, 252, 252, 252, 259, 259, 259, 259, 266, 266, 266, 266, 272, 272, 272, 272, 289, 289, 289, 289, 300, 300, 300, 300, 352, 352, 352, 352, 363, 363, 363, 363, 372, 372, 372, 372, 379, 379, 379, 379, 387, 387, 387, 387, 397, 397, 397, 397, 406, 406, 406, 406, 423, 423, 423, 423, 436, 436, 436, 436, 442, 442, 442, 442, 743, 743, 743, 743, 754, 754, 754, 754, 762, 762, 762, 762, 780, 780, 780, 780, 808, 808, 808, 808, 835, 835, 835, 835, 921, 921, 921, 921, 926, 926, 926, 926], "q = (1/2, 1/2, 1/2)": [64, 64, 64, 64, 66, 66, 66, 66, 75, 75, 75, 75, 85, 85, 85, 85, 89, 89, 89, 89, 95, 95, 95, 95, 110, 110, 110, 110, 114, 114, 114, 114, 127, 127, 127, 127, 130, 130, 130, 130, 140, 140, 140, 140, 147, 147, 147, 147, 159, 159, 159, 159, 167, 167, 167, 167, 174, 174, 174, 174, 183, 183, 183, 183, 192, 192, 192, 192, 196, 196, 196, 196, 208, 208, 208, 208, 217, 217, 217, 217, 219, 219, 219, 219, 232, 232, 232, 232, 237, 237, 237, 237, 244, 244, 244, 244, 256, 256, 256, 256, 257, 257, 257, 257, 269, 269, 269, 269, 273, 273, 273, 273, 284, 284, 284, 284, 302, 302, 302, 302, 359, 359, 359, 359, 360, 360, 360, 360, 370, 370, 370, 370, 376, 376, 376, 376, 392, 392, 392, 392, 397, 397, 397, 397, 401, 401, 401, 401, 423, 423, 423, 423, 436, 436, 436, 436, 439, 439, 439, 439, 745, 745, 745, 745, 750, 750, 750, 750, 770, 770, 770, 770, 776, 776, 776, 776, 808, 808, 808, 808, 832, 832, 832, 832, 922, 922, 922, 922, 925, 925, 925, 925]}, "dispersion_cm-1": {"(ζ, 0, 0)": {"ζ = 0": [0, 0, 0, 51, 55, 69, 70, 71, 73, 75, 75, 76, 79, 84, 85, 86, 89, "…", 922, 922, 924, 924, 927, 927], "ζ = 1/4*": [22, 25, 47, 54, 64, 67, 70, 71, 73, 76, 78, 79, 82, 83, 85, "…", 922, 923, 925, 927, 927], "ζ = 1/2": [45, 45, 50, 50, 67, 67, 74, 74, 78, 78, 79, 79, 85, 85, 86, 86, 89, 89, 92, 92, 98, 98, 100, 100, 110, 110, 111, 111, 111, 111, "…", 830, 830, 840, 840, 921, 921, 921, 921, 924, 924, 928, 928]}, "(0, ζ, 0)": {"ζ = 0": [0, 0, 0, 51, 57, 69, 70, 71, 73, 75, 75, 76, 79, 84, 85, 85, 86, "…", 922, 924, 924, 927, 927], "ζ = 1/4*": [18, 19, 37, 47, 50, 66, 66, 71, 72, 75, 77, 81, 82, 84, 85, "…", 923, 924, 924, 926, 927], "ζ = 1/2": [35, 35, 35, 35, 63, 63, 69, 69, 74, 74, 75, 75, 82, 82, 86, 86, 91, 91, 93, 93, 96, 96, 99, 99, 101, 101, 110, 110, 112, 112, 114, 114, "…", 842, 842, 921, 921, 923, 923, 925, 925, 925, 925]}, "(0, 0, ζ)": {"ζ = 0": [0, 0, 0, 51, 55, 69, 70, 71, 73, 75, 75, 76, 79, 84, 85, 85, 86, "…", 922, 922, 922, 924, 924, 927, 927], "ζ = 1/4*": [21, 23, 44, 52, 57, 62, 64, 66, 69, 71, 74, 77, 81, 83, 85, "…", 923, 923, 925, 926, 926], "ζ = 1/2": [43, 43, 44, 44, 58, 58, 62, 62, 74, 74, 77, 77, 82, 82, 87, 87, 88, 88, 91, 91, 96, 96, 99, 99, 108, 108, 110, 110, 112, 112, "…", 848, 848, 921, 921, 923, 923, 924, 924, 925, 925]}}, "density_of_states": {"bin_width_cm-1": 50, "percent_of_modes": [1, 11, 13, 12, 14, 11, 2, 12, 8, 0, 0, 0, 0, 0, 2, 6, 4, 0, 4]}, "mean_frequency_cm-1": 329, "mean_frequency_by_element_cm-1": {"Sr": 122, "Ca": 217, "W": 203, "N": 468}, "debye_temperature_of_the_mean_frequency_K": 631, "widest_gap_cm-1": 289, "branch_groups": [{"branches": 120, "range_cm-1": [0, 311], "kinetic_energy_percent": {"Ca": 39, "N": 25, "Sr": 20, "W": 17}}, {"branches": 40, "range_cm-1": [342, 449], "kinetic_energy_percent": {"N": 91}}, {"branches": 24, "range_cm-1": [738, 860], "kinetic_energy_percent": {"N": 92}}, {"branches": 8, "range_cm-1": [920, 928], "kinetic_energy_percent": {"N": 99}}], "zero_point_energy_meV_per_atom": 61.1, "vibrational_free_energy_meV_per_atom": {"50 K": 61, "100 K": 59, "200 K": 47, "298 K": 27, "600 K": -71, "1000 K": -258}, "vibrational_entropy_J_per_K_mol_atoms": {"50 K": 1.9, "100 K": 6.6, "200 K": 15.9, "298 K": 23.2, "600 K": 38.3, "1000 K": 50.5}, "isochoric_heat_capacity_J_per_K_mol_atoms": {"50 K": 4.0, "100 K": 10.0, "200 K": 16.6, "298 K": 19.7, "600 K": 23.2, "1000 K": 24.3}, "isochoric_specific_heat_at_298_K_J_per_g_K": 0.388, "mean_on_site_force_constant_N_per_m": {"Sr": 93, "Ca": 124, "W": 852, "N": 234}, "rms_displacement_along_one_axis_at_298_K_Å": {"Sr": 0.096, "Ca": 0.085, "W": 0.066, "N": 0.1}, "rms_displacement_along_one_axis_at_0_K_Å": {"Sr": 0.043, "Ca": 0.047, "W": 0.028, "N": 0.062}, "rms_displacement_by_axis_at_298_K_Å": {"Sr": {"a": 0.11, "b": 0.087, "c": 0.088}, "Ca": {"a": 0.081, "b": 0.087, "c": 0.087}, "W": {"a": 0.067, "b": 0.065, "c": 0.065}, "N": {"a": 0.099, "b": 0.1, "c": 0.1}}}, "structure": {"cell": {"a": 9.284, "b": 11.32, "c": 10.15}, "sites": [["Sr", "8c", 0.1881, 0.118, 0.2221], ["Ca", "8c", 0.0284, 0.1018, 0.6216], ["Ca", "8c", 0.1322, 0.6395, 0.533], ["W", "8c", 0.1913, 0.1118, 0.8983], ["N", "8c", 0.0535, 0.0042, 0.8385], ["N", "8c", 0.1056, 0.2309, -0.0014], ["N", "8c", 0.1829, 0.5268, 0.0063], ["N", "8c", 0.2068, 0.6738, 0.7566]], "relaxed_in": "r²SCAN", "starting_structure": "a measured one from the Crystallography Open Database"}, "ground_state": {"method": "r²SCAN", "program": "dft", "energy_above_hull_meV_per_atom": 0, "magnetic_order": "none"}, "notes_on_the_results": {"notes": ["The optical frequencies at Γ are without the shift of the longitudinal modes, which takes none above the highest.", "The zone's boundary is listed only where a wave doubles the cell. The softest mode there has 44% of its kinetic energy on W, 24% on Sr, 19% on Ca and 13% on N."]}, "run_times": {"this_property": ["r²SCAN single point, 217 runs: from 22 s (64 atoms, 16 k-points) to 3.9 min (128 atoms, 2×2×2 k-mesh) on 16 vCPUs, summing to 3.7 h.", "r²SCAN DFPT permittivity and Born charges with their ground state (64 atoms, 12 k-points, further k-points of its own for the field's response): 5 s on one H100 GPU.", "phonopy, phonon spectrum and thermal properties from given force constants (64 atoms): 15 s on 4 vCPUs (AMD EPYC).", "phonopy, phonon density of states from given force constants (64 atoms): 4 s on 4 vCPUs (AMD EPYC).", "phonopy, phonon dispersion from given force constants (64 atoms): 3 s on 4 vCPUs (AMD EPYC).", "Together these used 58 vCPU-hours and 5 s of an H100."]}}